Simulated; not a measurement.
{"formula": "La2NiZn7", "space_group": "P-4m2", "property": "optical response and colour of a metal", "method": {"name": "r²SCAN", "program": "dft", "known_error": "In our tests on 21 metals, its reflectance near 633 nm missed the measured one by 4 percentage points in the median, but by 19 to 28 in copper, TiN and AuAl₂, and in an earlier test by 38 in VN."}, "notes": ["The spectrum is that of independent particles, without local fields or spin–orbit coupling. The free electrons' damping isn't calculated, but taken as 0.1 eV. The transitions between bands are smeared by 0.1 eV, and their lifetimes, which would smooth peaks and dips, are left out.", "A reflectance is a flat surface's at normal incidence, and the colour is that of its mirror reflection in daylight. They and ε are means over polarisations. The film is free-standing and has that mean ε, and the sunlight is AM1.5G. The sphere is far smaller than the wavelength, and a value for a range is a mean over photon energy.", "r²SCAN misplaces the f levels of La, so the transitions from or to them are unreliable.", "The lowest plasmon is taken as the first energy at which ε₁ rises through zero with an ε₂ under 2, or under 5 if that zero is sharp. The strongest peak of energy loss can lie far higher. Over 8 eV ε₁ often grazes zero, so the plasmon can be many eV wide, and another zero could have counted. Its energy hasn't been tested against measurement."], "structure": {"cell": {"a": 4.365, "c": 9.859}, "sites": [["La", "2g", 0, 0.5, 0.2386], ["Ni", "1a", 0, 0, 0], ["Zn", "1b", 0.5, 0.5, 0], ["Zn", "1c", 0.5, 0.5, 0.5], ["Zn", "1d", 0, 0, 0.5], ["Zn", "2g", 0, 0.5, 0.6311], ["Zn", "2g", 0, 0.5, 0.8831]], "relaxed_in": "r²SCAN", "starting_structure": "a calculated one from the Alexandria database"}, "values": {"unscreened_plasma_energy_of_free_electrons_eV": 4.27, "least_unscreened_plasma_energy_over_polarisations_eV": 3.43, "polarisation_of_plasmon_and_onset": "across c", "lowest_plasmon_eV": 12.48, "interband_onset_eV": null, "reflectance_percent": {"450 nm": 58, "550 nm": 57, "633 nm": 60, "650 nm": 61}, "permittivity_at_633_nm": {"ε1": -7.1, "ε2": 15}, "interband_ε2": {"0.5 eV": 94, "0.75 eV": 56, "1 eV": 38, "1.25 eV": 28, "1.5 eV": 19, "2 eV": 14, "3 eV": 8.4, "5 eV": 7.0}, "plasmonic_quality_−ε1/ε2_at_633_nm": 0.48, "colour_CIELAB": {"L*": 81, "a*": 0, "b*": 0, "C*": 1}, "sunlight_absorbed_by_an_opaque_piece_percent": 33, "daylight_through_a_10_nm_film_percent": 28, "width_of_hyperbolic_range_eV": 0.0, "absorption_of_a_small_sphere_in_water_um2_per_um3": {"400 to 700 nm": 21, "700 to 1350 nm": 4.8}, "mean_interband_ε2_from_800_to_2500_nm": 43}, "ground_state": {"method": "r²SCAN", "program": "dft", "energy_above_hull_meV_per_atom": 50, "magnetic_order": "none"}, "notes_on_the_results": {"notes": ["The free electrons' plasma energy is 4.27 eV (4.6 across c and 3.4 along c). The plasmon is given for light polarised across c, where the crystal conducts best. That polarisation's ε₁ first rises through zero at 3.70 eV, but with an ε₂ of 8.1 that is too damped to count as a plasmon. The lowest zero that is sharp, or has little loss, is the plasmon at 12.48 eV.", "Up to 8 eV, the mean ε₂ of the transitions between bands has a local peak of 9.4 at 4.0 eV. For light polarised across c, the ε₂ of the transitions between bands is already over 1 at 0.3 eV, the lowest energy that is looked at, so no onset is given. A clear window, in which it stays under 1 just above the plasmon, is looked for only where the plasmon lies under 5 eV.", "At 633 nm, depending on the polarisation, it reflects 61% across c and 58% along c, a contrast of 4 points by the unrounded values.", "Between 0.5 and 5 eV, a small sphere of it in water absorbs with its most prominent peak at 3.20 eV, where its cross-section for each volume is 49 μm² per μm³ and ε is −2.3 + 6.2i for the polarisation that absorbs most. By 5 eV that cross-section has risen further, to 73. The sphere's plasmon needs ε₁ near −3.5 and a small ε₂.", "From 3.71 eV to 3.89 eV, ε₁ is negative for one polarisation and positive for another. But to count as hyperbolic it has to be larger in size than ε₂ in both, and no such range is 0.05 eV wide. Within that stretch it comes nearest at 3.80 eV, where ε is 0.27 + 8.7i across c and −1.5 + 8.4i along c."]}, "run_times": {"this_property": ["r²SCAN single point with independent-particle optics (10 atoms, 294 k-points, 147-point k-mesh for the optics, 149 bands, k·p interpolation between the k-points): 88 s on 4 vCPUs (AMD EPYC)."]}}